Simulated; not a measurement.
{"formula": "AgHfGe2O7", "space_group": "C2", "property": "effective masses", "method": {"name": "r²SCAN without spin–orbit coupling or phonons, as the bare bands' conductivity masses, averaged over each edge's carriers at 300 K", "program": "Our DFT code and BoltzTraP2 26.3.1", "known_error": "We have no test on magnets or on bands as narrow as its electrons' and holes', whose masses depend strongly on the functional, and whose real carriers often hop as small polarons."}, "notes": ["A carrier's mass is the harmonic mean over directions.", "The distance to the next band is the least at one k-point, among the states within 0.1 eV of the edge.", "The moments are held in their order, which a real crystal may have lost at 300 K. Another order, even of nearly the same energy, can halve or double a heavy mass.", "The remaining notes are on the crystal's structure and ground state.", "r²SCAN can choose the wrong magnetic order, or give one to a crystal that really has none."], "caution": "Some of these results are doubtful; see the notes after them.", "structure": {"cell": {"a": 6.938, "b": 8.704, "c": 4.951, "beta": 103.75}, "sites": [["Ag", "2a", 0, 0, 0], ["Hf", "2a", 0, 0.6175, 0], ["Ge", "4c", 0.2094, 0.2885, 0.4142], ["O", "2b", 0, 0.2089, 0.5], ["O", "4c", 0.107, 0.8026, 0.2749], ["O", "4c", 0.164, 0.4654, 0.2548], ["O", "4c", 0.2449, 0.6479, 0.8193]], "relaxed_in": "r²SCAN", "starting_structure": "a calculated one from the Open Quantum Materials Database"}, "values": {"electron_mass_mₑ": 9.1, "electron_masses_by_direction_mₑ": {"at 3° from a": 4.9, "at 3° from the normal to the ab plane": 16, "along b": 16}, "electron_density_of_states_mass_mₑ": 7.0, "effective_density_of_conduction_states_at_300_K_per_cm3": 4.7e+20, "distance_to_the_next_conduction_band_of_its_spin_eV": 3.51, "hole_mass_mₑ": 4.8, "hole_masses_by_direction_mₑ": {"at 6° from the normal to the bc plane": 2.4, "at 6° from c": 6.3, "along b": 23}, "hole_density_of_states_mass_mₑ": 4.8, "effective_density_of_valence_states_at_300_K_per_cm3": 2.6e+20, "distance_to_the_next_valence_band_of_its_spin_eV": 0.28}, "ground_state": {"method": "r²SCAN", "program": "our DFT code", "energy_above_hull_meV_per_atom": 65, "magnetic_order": "antiferromagnetic"}, "repeats": [{"of": "a calculation of effective masses", "report": ["Carrier masses, on the structure that our DFT code relaxed, by BoltzTraP2 on VASP's bands in r²SCAN without spin–orbit coupling, whose gap is 0.75 eV. They are averaged over the carriers in all of a band edge's valleys at 300 K, with one relaxation time.", "Electrons: 5.00 mₑ at 3° from a, 16.0 at 3° from the normal to the ab plane and 16.1 along b, with a harmonic mean of 9.24. Their density-of-states mass, with all bands and valleys, is 7.06 mₑ. At the edge's own wavevector, the next band of its spin lies 4.67 eV higher. Among the states within 0.1 eV of the edge, that vertical distance falls to about 3.49 eV.", "Holes: 2.36 mₑ at 7° from the normal to the bc plane, 6.30 at 7° from c and 23.2 along b, with a harmonic mean of 4.80. Their density-of-states mass, with all bands and valleys, is 4.82 mₑ. At the edge's own wavevector, the next band of its spin lies 0.59 eV lower. Among the states within 0.1 eV of the edge, that vertical distance falls to about 0.27 eV.", "The magnetic cell is twice as large as the crystal's primitive cell. That folds the bands, so the next band can be the same one, brought from another wavevector.", "Each run chooses its own uniform k-mesh, which here has 192 points, so part of any difference from another run may be the mesh's."], "run_times": {"this_calculation": ["BoltzTraP2, band interpolation and Boltzmann transport (22 atoms, 8 bands, 305 irreducible k-points): 4 s on 4 vCPUs (AMD EPYC)."]}}], "notes_on_the_results": {"notes": ["The gap of these bands, 0.73 eV, is well under HSE06's, 2.08, so their edges may be other states than the real ones, or have other shapes.", "The magnetic cell is twice as large as the crystal's primitive cell. That folds the bands, so the next band can be the same one, brought from another wavevector.", "The remaining notes are on the crystal's structure and ground state.", "Without a U, the gap in r²SCAN of a compound with moments on an open d shell can be several times too narrow."]}, "run_times": {"this_property": ["Our DFT code, r²SCAN single point with band energies, 4 runs (22 atoms, 144 k-points, spin-polarised): from 42 s (bands at 65 k-points) to 2.5 min (bands at 320 k-points) on 16 vCPUs (AMD EPYC), summing to 6.8 min.", "BoltzTraP2, band interpolation and Boltzmann transport (22 atoms, 8 bands, 305 irreducible k-points): 4 s on 4 vCPUs (Intel Xeon).", "Together these used 1.8 vCPU-hours."]}}